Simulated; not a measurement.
{"formula": "CsErTa6Br18", "space_group": "P-31c", "property": "refractive index and optical absorption", "method": {"name": "r²SCAN+rVV10 by independent particles, moved to HSE06's gap, without excitons, local fields, phonons or spin–orbit coupling", "program": "our DFT code", "known_error": "We have no test with 4f electrons held in the core, and in our tests on 54 other crystals with direct gaps over 1.2 eV, it missed the refractive index measured below the gap by 3% on average."}, "notes": ["The 4f electrons of Er are held in the core, so every transition from or to them is missing, and the real crystal can absorb light below these onsets.", "The onsets share the error of HSE06's gap. We have no test on such crystals, and in our tests on other compounds of early transition metals HSE06 was usually wider than the measured gap, mostly an edge of absorption, by 0.4 to 1.0 eV.", "The remaining notes are on the crystal's structure and ground state.", "Er is calculated as trivalent, with its 4f electrons held in the core, so their moment and levels are left out. Its PAW file is pslibrary's, regenerated with an added f projector that was set by agreement with VASP.", "The gap of a halide in r²SCAN+rVV10 is typically 25 to 35% too narrow, by our tests.", "The ground state's values with spin–orbit coupling are our DFT code's without it, plus the changes that VASP finds in r²SCAN, since our DFT code can't add it with our PAW files that hold 4f electrons in the core."], "caution": "Some of these results are doubtful; see the notes after them.", "values": {"refractive_index_at_long_wavelengths": 2.48, "electronic_permittivity": 6.13, "refractive_index_at_589_nm": 2.54, "refractive_index_at_589_nm_by_polarisation": {"across c": 2.8, "along c": 1.92}, "birefringence_at_long_wavelengths": 0.031, "birefringence_at_589_nm": 0.878, "abbe_number": null, "onset_of_direct_absorption_at_1_per_μm_eV": 1.8, "onset_above_band_gap_eV": 0.1, "onset_of_direct_absorption_at_10_per_μm_eV": 1.87, "direct_absorption_at_589_nm_per_μm": 27, "efficiency_of_an_ideal_solar_cell_0.5_μm_thick_by_direct_absorption_percent": 20.6}, "structure": {"cell": {"a": 9.666, "c": 18.075}, "sites": [["Cs", "2c", "1/3", "2/3", 0.25], ["Er", "2d", "2/3", "1/3", 0.25], ["Ta", "12i", 0.0371, 0.188, 0.565], ["Br", "12i", 0.0448, 0.235, 0.338], ["Br", "12i", 0.0823, 0.4499, 0.6615], ["Br", "12i", 0.1444, 0.4237, 0.0009]], "relaxed_in": "r²SCAN+rVV10", "starting_structure": "a calculated one from the Materials Project"}, "ground_state": {"method": "r²SCAN+rVV10", "program": "our DFT code", "energy_above_hull_meV_per_atom": 0, "magnetic_order_without_4f_moments": "none"}, "notes_on_the_results": {"notes": ["Every transition is moved up by 0.38 eV, which makes the least direct gap 1.70 eV, as in HSE06. That is also its band gap.", "The transition across r²SCAN+rVV10's least direct gap, at Γ, is forbidden or nearly so: its Kane energy 2|p|²/m is under 0.01 eV. The first transition at that point whose mean Kane energy is 1 eV or more lies 0.50 eV higher.", "The polarisations' onsets lie close together: their spread, from where one reaches 1 per μm to where all do, is 0.03 eV.", "Up to 9 eV, the mean ε₂, smoothed by 0.1 eV, has 5 peaks, of which the lowest in energy and the most prominent are 6.4 at 2.1 eV, 6.2 at 3.5 eV, 11 at 5.6 eV and 5.6 at 8.4 eV.", "Light of 589 nm lies above the direct gap, so the index there is the real part of a complex one, which we haven't tested and which can change fast with the wavelength. The mean index doesn't rise from 656 nm to 486, where it is 3.59 and 2.09, so it has no Abbe number.", "Sunlight (AM1.5G) offers 22.6 mA/cm² above the band gap of 1.70 eV, of which a film 500 nm thick on a mirror, with no reflection at its front, absorbs 16.1. With only the radiative loss of a perfect absorber with that gap, a film's efficiency would be 20.6%.", "Spin–orbit coupling, which is left out, narrows the least direct gap by an estimated 0.09 eV, and may move the onsets by as much."]}, "run_times": {"this_property": ["Our DFT code, HSE06 single point with band energies (52 atoms, 4 k-points, bands at 2 k-points): 3.9 min on 32 vCPUs (AMD EPYC).", "Our DFT code, r²SCAN+rVV10 single point with independent-particle optics (52 atoms, 18 k-points, 552 bands, k·p interpolation between the k-points): 1.8 min on 16 vCPUs (AMD EPYC).", "Our DFT code, r²SCAN+rVV10 single point with independent-particle optics (52 atoms, 18 k-points, 1 k-point for the optics, 149 empty bands): 67 s on 16 vCPUs (AMD EPYC).", "Together these used 2.9 vCPU-hours."]}}